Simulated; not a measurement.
{"formula": "HfPdCuSi2", "space_group": "I-4m2", "property": "plasma frequency and Fermi velocity", "method": {"name": "r²SCAN", "program": "The DFT code and BoltzTraP2 26.3.1", "known_error": "In our tests on 28 metals, its plasma frequencies missed the measured ones by 13% in the median and were mostly too high, most of all in the magnets Fe and FeSn, at 1.7 and 2.6 times the measured."}, "notes": ["BoltzTraP2 interpolated the bands from 625 irreducible k-points. The sums over the Fermi surface are at 300 K, without spin–orbit coupling. The plasma frequency is Drude's, unscreened. All electrons are taken to have one mean free path λ, which isn't calculated. Correlations that make electrons heavier are left out."], "structure": {"cell": {"a": 3.778, "c": 10.363}, "sites": [["Hf", "2a", 0, 0, 0], ["Pd", "2c", 0, 0.5, 0.25], ["Cu", "2d", 0, 0.5, 0.75], ["Si", "4e", 0, 0, 0.3906]], "relaxed_in": "r²SCAN", "starting_structure": "a calculated one, made by putting other elements into a structure from the Materials Project or the Crystallography Open Database and relaxing it with the learned potential PET-OMat"}, "values": {"plasma_frequency_eV": 4.5, "rms_fermi_velocity_1e5_m_per_s": 6.55, "resistivity_times_mean_free_path_1e-16_ohm_m2": 16.5, "lowest_plasma_frequency_eV": 4.5, "highest_plasma_frequency_eV": 4.51, "resistivity_times_mean_free_path_along_best_axis_1e-16_ohm_m2": 15.7, "resistivity_times_mean_free_path_along_worst_axis_1e-16_ohm_m2": 17.0}, "ground_state": {"method": "r²SCAN", "program": "dft", "energy_above_hull_meV_per_atom": 10, "magnetic_order": "none"}, "notes_on_the_results": {"notes": ["The plasma frequency is 4.50 eV in the ab plane and 4.51 along c, with a root mean square of 4.50. On their own k-mesh, these sums have 0.27 states per eV and atom at the Fermi level.", "The resistivity times λ is 17.0 × 10⁻¹⁶ Ω m² in the ab plane and 15.7 along c, with a harmonic mean of 16.5."]}, "run_times": {"this_property": ["r²SCAN single point with band energies, 4 runs (5 atoms, 576 k-points): from 13 s (bands at 100 k-points) to 27 s (bands at 320 k-points) on 4 vCPUs (AMD EPYC), summing to 88 s.", "r²SCAN single point with band energies (5 atoms, 576 k-points, bands at 625 k-points): 11 s on 16 vCPUs (AMD EPYC).", "BoltzTraP2, band interpolation and Boltzmann transport, 3 runs (5 atoms, 2 bands): from 5 s (100 irreducible k-points) to 6 s (625 irreducible k-points) on 4 vCPUs (AMD EPYC), summing to 16 s.", "Together these used 9.9 vCPU-minutes."]}}